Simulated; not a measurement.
{"material": "amorphous La₁O₁.₀₉N₀.₂₇ on monolayer WS₂", "family": "amorphous insulators on monolayer channels", "design": {"channel": "WS2", "host": "La", "guest": null, "share": 0.1, "nitrogen": 0.2}, "what": "one periodic stack of amorphous La₁O₁.₀₉N₀.₂₇ and monolayer WS₂, with two interfaces", "formula": "La42W12H8N12O49S24", "method": "A stack is periodic, with one perfect trigonal prismatic sheet of 12 formula units between the two faces of a film of the insulator. The film was melted and quenched alone by the learned potential PET-MAD, with every mass set to 25 u, and four hydrogens on each face, which extra anions balance (two H₂O in an oxide). Restraints kept it within 21 Å, the anions apart, and each hydrogen on an anion near its face. That potential, with D3's dispersion, laid the sheet on the film and set the stack's height. Then r²SCAN+rVV10 relaxed its atoms for up to about eight steps at Γ, and r²SCAN at one other k-point lined up the sheet and the film's middle by the potentials at their atoms. The insulator's edges are medians over 6 cells of the glass alone, which PET-MAD quenched and r²SCAN relaxed. They are from PBE0 with 1/ε∞ of exact exchange, in one snapshot of PET-MAD's zero-point and 300 K vibrations. The sheet is cut from the 2H crystal, as r²SCAN+rVV10 relaxes that. Its edges are the free sheet's in HSE06, each moved as spin–orbit coupling moves r²SCAN's. The code is our DFT code, but for the crystal, the spin–orbit shifts and the glass's ε∞, which are VASP's.", "check_against_measurements": {"summary": "This method failed its check, against 20 barriers for holes by photoemission on MoS₂ and WS₂ of one or more layers. A change of insulator was 1.31 eV off (root mean square), where 0.5 was allowed and predicting no change gives 1.28. The values were 1.0 eV off, and the worst, one each of TiO₂ and ZnO, 2.5 eV. Three changes of channel on silica were 0.95 eV off, against 0.57. Six conduction edges by internal photoemission were from 0.4 eV too low to 1.4 eV too high. These figures are from before hydrogen was tethered to the anions in the melt. The channel's gap, which the barrier for electrons subtracts, is unchecked, as are the density, the permittivity and the bonds.", "properties": {}}, "caveats": ["The barriers rest on the dipoles of the film's faces, which the potential and the assumed amount of hydrogen set, and the standard errors leave that out. The potential feels no long-range field, and nothing keeps a film unpolarised. So a stack's barriers are for the film's middle, between faces whose own can differ by 2 eV. An insulator that is grown on a sheet may meet it quite differently, and its screening of the sheet's gap isn't included.", "A stack has a gap if r²SCAN gives it over 0.3 eV at its one k-point. The others are averaged in, and the mean is unsound if they are the majority.", "By our own rule, a cell is partly crystallised if its cations' strongest Bragg peak is over half a perfect crystal's. Glassy ones have 0.15 to 0.4 of it, and some lie between.", "The hybrid's gaps of these glasses can miss those of real films by about 2 eV either way. Silica's is 9.9 eV against a measured 8.9 (Afanas'ev and Stesmans, 2000).", "The quick quench leaves defects in some films, such as molecules of water, or silicon with under four anions."], "this_stack": {"electron_barrier_ev": null, "hole_barrier_ev": null, "r2scan_gap_at_one_k_point_ev": 0.086}, "mean_of_all_stacks": {"electron_barrier_ev": null, "hole_barrier_ev": null, "percent_with_a_gap": 0.0}, "partly_crystallised": false, "strongest_bragg_peak_of_the_cations": 0.445, "closest_pair_across_without_hydrogen": {"atoms": "S–O", "angstrom": 2.87}, "hydrogens_on_no_anion": 0, "quench_ps": 15.0, "structure_from_learned_potential": {"lattice_angstrom": [[10.97, 0.0, 0.0], [-5.485, 9.5, 0.0], [0.0, 0.0, 25.675]], "sites_fractional": [["W", 0.1514, 0.6748, 0.0749], ["S", 0.8214, 0.342, 0.0134], ["S", 0.8168, 0.343, 0.1354], ["W", 0.3195, 0.01, 0.0734], ["S", 0.9868, 0.6755, 0.0126], ["S", 0.9846, 0.6755, 0.135], ["W", 0.1521, 0.1757, 0.0764], ["S", 0.8179, 0.8425, 0.0129], ["S", 0.8199, 0.8405, 0.1349], ["W", 0.3181, 0.51, 0.0772], ["S", 0.9835, 0.176, 0.017], ["S", 0.9846, 0.1745, 0.1373], ["W", 0.4858, 0.8424, 0.0745], ["S", 0.1526, 0.5076, 0.0153], ["S", 0.152, 0.5108, 0.1377], ["W", 0.486, 0.3416, 0.0742], ["S", 0.1525, 0.0117, 0.0131], ["S", 0.1503, 0.0063, 0.1343], ["W", 0.652, 0.6756, 0.0744], ["S", 0.3179, 0.3456, 0.017], ["S", 0.321, 0.3419, 0.1375], ["W", 0.8169, 0.0069, 0.0755], ["S", 0.483, 0.6731, 0.0144], ["S", 0.4877, 0.6781, 0.1364], ["W", 0.6538, 0.1754, 0.0736], ["S", 0.3187, 0.8413, 0.0134], ["S", 0.3186, 0.8437, 0.1346], ["W", 0.82, 0.5091, 0.0735], ["S", 0.487, 0.1762, 0.0124], ["S", 0.489, 0.1762, 0.1333], ["W", 0.9852, 0.8413, 0.0735], ["S", 0.6505, 0.5081, 0.0129], ["S", 0.6535, 0.5087, 0.134], ["W", 0.986, 0.344, 0.0765], ["S", 0.6525, 0.0077, 0.0133], ["S", 0.6507, 0.0088, 0.136], ["La", 0.1352, 0.1428, 0.7608], ["O", 0.3224, 0.7632, 0.5898], ["La", 0.5094, 0.4312, 0.6237], ["O", 0.4537, 0.6477, 0.8271], ["La", 0.4394, 0.9636, 0.2518], ["O", 0.742, 0.4582, 0.3087], ["O", 0.3591, 0.27, 0.6984], ["O", 0.1252, 0.3519, 0.2853], ["O", 0.0902, 0.0527, 0.8524], ["O", 0.9719, 0.5064, 0.7963], ["O", 0.5019, 0.0452, 0.3341], ["La", 0.0032, 0.4167, 0.4682], ["O", 0.2599, 0.4532, 0.9064], ["La", 0.5554, 0.3607, 0.248], ["O", 0.909, 0.7351, 0.3946], ["O", 0.7735, 0.2856, 0.5015], ["N", 0.8757, 0.9334, 0.4946], ["La", 0.2056, 0.0866, 0.6344], ["O", 0.736, 0.046, 0.391], ["La", 0.1798, 0.5324, 0.8409], ["O", 0.015, 0.2849, 0.545], ["La", 0.5137, 0.1769, 0.7214], ["La", 0.2896, 0.7927, 0.484], ["N", 0.9994, 0.9967, 0.6828], ["La", 0.0695, 0.4811, 0.7113], ["N", 0.1669, 0.3714, 0.7772], ["N", 0.3455, 0.1126, 0.2383], ["La", 0.1257, 0.1585, 0.5099], ["O", 0.361, 0.2653, 0.9165], ["O", 0.9726, 0.455, 0.3805], ["O", 0.5766, 0.9839, 0.7371], ["O", 0.5269, 0.8202, 0.4676], ["O", 0.0539, 0.7062, 0.6921], ["La", 0.7938, 0.0287, 0.6879], ["La", 0.4884, 0.5122, 0.8948], ["O", 0.6031, 0.2952, 0.3997], ["La", 0.3616, 0.0843, 0.3929], ["O", 0.3111, 0.0506, 0.7761], ["La", 0.8506, 0.8908, 0.8431], ["N", 0.2643, 0.8238, 0.3974], ["La", 0.5149, 0.8425, 0.3725], ["O", 0.3778, 0.0069, 0.6616], ["O", 0.5851, 0.5891, 0.2467], ["La", 0.8878, 0.7259, 0.4876], ["La", 0.4225, 0.7885, 0.6763], ["O", 0.9307, 0.9875, 0.2876], ["O", 0.7568, 0.6459, 0.8842], ["N", 0.2858, 0.2911, 0.5838], ["La", 0.2315, 0.4805, 0.5841], ["La", 0.4206, 0.4899, 0.751], ["N", 0.343, 0.2988, 0.4525], ["O", 0.8929, 0.0506, 0.7753], ["O", 0.8499, 0.2681, 0.7017], ["O", 0.4066, 0.5823, 0.374], ["La", 0.4571, 0.5701, 0.4723], ["O", 0.5905, 0.2835, 0.5905], ["La", 0.8357, 0.2124, 0.8049], ["O", 0.0223, 0.2139, 0.436], ["La", 0.7453, 0.2572, 0.3471], ["La", 0.8231, 0.288, 0.5937], ["N", 0.6429, 0.7739, 0.669], ["La", 0.4924, 0.8727, 0.8159], ["O", 0.7067, 0.9867, 0.8541], ["La", 0.4209, 0.1662, 0.8547], ["O", 0.6356, 0.231, 0.8084], ["O", 0.2111, 0.72, 0.2696], ["O", 0.042, 0.6412, 0.5077], ["O", 0.8411, 0.6993, 0.5923], ["O", 0.6731, 0.1861, 0.2519], ["O", 0.5006, 0.5899, 0.5624], ["O", 0.0342, 0.4896, 0.6203], ["N", 0.6843, 0.0313, 0.5923], ["O", 0.8914, 0.7523, 0.7824], ["N", 0.4987, 0.3964, 0.821], ["La", 0.7441, 0.0492, 0.4822], ["O", 0.9698, 0.302, 0.8847], ["La", 0.7452, 0.4976, 0.8001], ["La", 0.1387, 0.2203, 0.9168], ["La", 0.7237, 0.8236, 0.2558], ["O", 0.6985, 0.7764, 0.346], ["N", 0.3826, 0.3512, 0.3039], ["O", 0.1579, 0.0861, 0.359], ["O", 0.6652, 0.5526, 0.4623], ["O", 0.2825, 0.7168, 0.7591], ["N", 0.2769, 0.8463, 0.8696], ["La", 0.6516, 0.5458, 0.367], ["La", 0.0621, 0.6778, 0.3507], ["La", 0.6947, 0.8102, 0.5776], ["La", 0.0777, 0.7194, 0.5989], ["O", 0.2436, 0.5476, 0.4912], ["O", 0.3059, 0.5393, 0.6741], ["La", 0.9103, 0.9611, 0.3799], ["La", 0.4588, 0.0229, 0.5768], ["O", 0.5158, 0.8087, 0.2777], ["La", 0.5679, 0.3097, 0.4888], ["La", 0.1358, 0.8069, 0.7715], ["La", 0.1659, 0.148, 0.2694], ["O", 0.1927, 0.947, 0.5596], ["La", 0.3698, 0.5517, 0.2782], ["O", 0.4466, 0.0572, 0.4827], ["O", 0.6564, 0.4872, 0.7155], ["La", 0.2255, 0.3302, 0.3836], ["La", 0.837, 0.732, 0.6887], ["H", 0.3091, 0.0723, 0.202], ["H", 0.7373, 0.2201, 0.2228], ["H", 0.1576, 0.6871, 0.2378], ["H", 0.0442, 0.3612, 0.2784], ["H", 0.2013, 0.8704, 0.8803], ["H", 0.9206, 0.3115, 0.9142], ["H", 0.8069, 0.6436, 0.9147], ["H", 0.2989, 0.8186, 0.9051]]}, "structure_after_r2scan": {"lattice_angstrom": [[10.97, 0.0, 0.0], [-5.485, 9.5, 0.0], [0.0, 0.0, 25.675]], "sites_fractional": [["W", 0.1513, 0.6958, 0.0729], ["S", 0.8198, 0.3629, 0.0123], ["S", 0.8167, 0.3645, 0.1329], ["W", 0.3215, 0.0339, 0.0723], ["S", 0.9854, 0.6981, 0.0108], ["S", 0.9829, 0.6978, 0.1331], ["W", 0.1503, 0.1975, 0.0742], ["S", 0.8193, 0.8639, 0.0087], ["S", 0.8211, 0.8627, 0.1353], ["W", 0.3163, 0.5381, 0.0752], ["S", 0.9768, 0.1941, 0.0153], ["S", 0.9778, 0.193, 0.1337], ["W", 0.4848, 0.865, 0.0726], ["S", 0.1529, 0.5328, 0.0117], ["S", 0.1508, 0.5344, 0.1369], ["W", 0.4836, 0.3544, 0.0731], ["S", 0.1513, 0.0326, 0.0116], ["S", 0.149, 0.0292, 0.1331], ["W", 0.6543, 0.7077, 0.0725], ["S", 0.32, 0.3704, 0.0166], ["S", 0.3197, 0.3656, 0.135], ["W", 0.8062, 0.0162, 0.073], ["S", 0.4817, 0.6975, 0.0116], ["S", 0.4867, 0.7021, 0.1352], ["W", 0.6477, 0.1937, 0.0723], ["S", 0.317, 0.8643, 0.0114], ["S", 0.3168, 0.8649, 0.1336], ["W", 0.8181, 0.5314, 0.0716], ["S", 0.4858, 0.1952, 0.0099], ["S", 0.4861, 0.1935, 0.1344], ["W", 0.983, 0.8642, 0.0717], ["S", 0.6469, 0.5308, 0.0124], ["S", 0.6514, 0.5321, 0.1315], ["W", 0.9908, 0.3718, 0.0742], ["S", 0.6478, 0.0288, 0.0105], ["S", 0.6474, 0.029, 0.1349], ["La", 0.1576, 0.1606, 0.7657], ["O", 0.3161, 0.759, 0.5891], ["La", 0.5379, 0.4397, 0.6266], ["O", 0.4649, 0.6552, 0.8254], ["La", 0.4418, 0.9532, 0.2509], ["O", 0.7329, 0.443, 0.3101], ["O", 0.3678, 0.2804, 0.6956], ["O", 0.1216, 0.3391, 0.2832], ["O", 0.1026, 0.0649, 0.8545], ["O", 0.9633, 0.477, 0.7959], ["O", 0.5026, 0.0381, 0.3327], ["La", 0.9957, 0.4047, 0.4733], ["O", 0.2687, 0.467, 0.9067], ["La", 0.5499, 0.3472, 0.2472], ["O", 0.9049, 0.7227, 0.3969], ["O", 0.7654, 0.2691, 0.5085], ["N", 0.8647, 0.9168, 0.498], ["La", 0.2006, 0.1051, 0.6325], ["O", 0.733, 0.0305, 0.39], ["La", 0.1836, 0.5399, 0.8401], ["O", 0.0244, 0.2596, 0.5521], ["La", 0.523, 0.1821, 0.7182], ["La", 0.2877, 0.7861, 0.485], ["N", 0.0312, 0.9877, 0.6853], ["La", 0.0747, 0.4797, 0.7104], ["N", 0.182, 0.3805, 0.7779], ["N", 0.3398, 0.0984, 0.2361], ["La", 0.1141, 0.1326, 0.507], ["O", 0.3747, 0.28, 0.919], ["O", 0.9729, 0.4358, 0.3838], ["O", 0.5852, 0.9852, 0.735], ["O", 0.5218, 0.8115, 0.4663], ["O", 0.0433, 0.684, 0.6904], ["La", 0.7893, 0.0147, 0.6912], ["La", 0.4982, 0.523, 0.8938], ["O", 0.5991, 0.2793, 0.4032], ["La", 0.3573, 0.0749, 0.3906], ["O", 0.3309, 0.068, 0.7776], ["La", 0.8657, 0.8917, 0.8416], ["N", 0.2643, 0.8169, 0.3974], ["La", 0.5083, 0.8312, 0.3711], ["O", 0.3504, 0.9888, 0.667], ["O", 0.5651, 0.5678, 0.239], ["La", 0.878, 0.7098, 0.4889], ["La", 0.4263, 0.787, 0.6738], ["O", 0.931, 0.9634, 0.2865], ["O", 0.7672, 0.6464, 0.8843], ["N", 0.3203, 0.2701, 0.577], ["La", 0.2338, 0.4747, 0.5841], ["La", 0.4341, 0.5029, 0.7507], ["N", 0.3388, 0.2967, 0.4522], ["O", 0.9098, 0.0485, 0.7721], ["O", 0.8613, 0.2561, 0.6982], ["O", 0.3966, 0.5696, 0.3747], ["La", 0.4553, 0.565, 0.472], ["O", 0.5975, 0.2656, 0.6118], ["La", 0.8451, 0.212, 0.8054], ["O", 0.0099, 0.1983, 0.4403], ["La", 0.7419, 0.2442, 0.3474], ["La", 0.8236, 0.2698, 0.5998], ["N", 0.6435, 0.7591, 0.6727], ["La", 0.4998, 0.8786, 0.8151], ["O", 0.7187, 0.9839, 0.8515], ["La", 0.4336, 0.1749, 0.8563], ["O", 0.644, 0.231, 0.8079], ["O", 0.2108, 0.7097, 0.2717], ["O", 0.0377, 0.6322, 0.5069], ["O", 0.8133, 0.6655, 0.5965], ["O", 0.6749, 0.1804, 0.2511], ["O", 0.4914, 0.5776, 0.5641], ["O", 0.0366, 0.4817, 0.6174], ["N", 0.6635, 0.0084, 0.6016], ["O", 0.9084, 0.7522, 0.7816], ["N", 0.5075, 0.4019, 0.8215], ["La", 0.7385, 0.0365, 0.4804], ["O", 0.9769, 0.3056, 0.8859], ["La", 0.7578, 0.4971, 0.803], ["La", 0.1503, 0.2333, 0.9178], ["La", 0.7202, 0.8005, 0.2546], ["O", 0.6888, 0.7523, 0.3427], ["N", 0.3875, 0.3399, 0.307], ["O", 0.1501, 0.0788, 0.3616], ["O", 0.6568, 0.5346, 0.4652], ["O", 0.2866, 0.7204, 0.7559], ["N", 0.2864, 0.8471, 0.868], ["La", 0.6332, 0.5187, 0.3692], ["La", 0.0596, 0.6632, 0.3542], ["La", 0.6848, 0.801, 0.5789], ["La", 0.0734, 0.7139, 0.5988], ["O", 0.2378, 0.5355, 0.4931], ["O", 0.3056, 0.5355, 0.6718], ["La", 0.9012, 0.9386, 0.3782], ["La", 0.4482, 0.0244, 0.5819], ["O", 0.5158, 0.7981, 0.2753], ["La", 0.5563, 0.2952, 0.4909], ["La", 0.1573, 0.8335, 0.7575], ["La", 0.1623, 0.1359, 0.2715], ["O", 0.1755, 0.9411, 0.563], ["La", 0.3667, 0.5407, 0.2799], ["O", 0.4318, 0.0474, 0.4853], ["O", 0.6639, 0.4813, 0.717], ["La", 0.2107, 0.3211, 0.3858], ["La", 0.8326, 0.7137, 0.6905], ["H", 0.2835, 0.0307, 0.2063], ["H", 0.742, 0.2168, 0.2229], ["H", 0.1546, 0.6712, 0.2406], ["H", 0.04, 0.3483, 0.2773], ["H", 0.2065, 0.8681, 0.8744], ["H", 0.9327, 0.321, 0.9157], ["H", 0.8182, 0.6481, 0.9152], ["H", 0.3047, 0.8255, 0.9051]]}, "definitions": "The barrier for holes is the channel's valence edge less the insulator's, and that for electrons is the insulator's conduction edge less the channel's. By our own rule, the glass's valence edge passes over one filled level for every 20 anions, which in oxides usually puts it 0.2 to 0.7 eV under the highest, and with nitrogen can put it further. Its conduction edge passes over up to as many empty levels that are spread over fewer than ten atoms.", "notes_on_the_results": {"why_null": "Most of this design's stacks have no gap, so charge can cross their interfaces and pin the line-up. The mean barriers are left null, as are those of each stack with no gap."}, "run_times": ["r²SCAN and HSE06 on the channel in our DFT code, 2 runs (3 to 12 atoms): 22 to 28 s each on 16 vCPUs (AMD EPYC, Intel Xeon).", "melt, quench and vibrations of the glass with PET-MAD, 6 runs (92 atoms): 1,346 to 2,414 s each on 4 vCPUs (AMD EPYC).", "r²SCAN relaxation of the glass in our DFT code, 6 runs (92 atoms): 142 to 926 s each on 16 vCPUs (AMD EPYC, Intel Xeon).", "levels of the glass in our DFT code, once with HSE06 and twice with dielectric-dependent PBE0, 6 runs (92 atoms): 283 to 610 s each on 16 vCPUs (AMD EPYC, Intel Xeon).", "melt and quench of the film with PET-MAD, 16 runs (111 atoms): 1,214 to 1,826 s each on 4 vCPUs (AMD EPYC).", "relaxation of the sheet on the film with PET-MAD and D3, 16 runs (147 atoms): 269 to 504 s each on 4 vCPUs (AMD EPYC).", "r²SCAN+rVV10 relaxation of the stack in our DFT code, 16 runs (147 atoms): 82 to 388 s each on 16 vCPUs (AMD EPYC, Intel Xeon)."]}